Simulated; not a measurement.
{"formula": "CsTlO", "space_group": "C2/m", "property": "electric field gradients and quadrupole couplings", "method": {"name": "r²SCAN+rVV10", "program": "dft", "known_error": "In our tests on 74 crystals, 83 quadrupole couplings of various elements lay typically 10% from the measured ones, and within 25% four times in five, though small ones can be far off."}, "notes": ["The gradients are for atoms at rest. Vzz is the tensor's principal value of largest size. A coupling is the size of eQVzz/h, for the isotope's tabulated quadrupole moment Q (Stone, IAEA, INDC(NDS)-0833, 2021).", "Spin–orbit coupling is left out, which can move the gradients at and beside Tl. In our tests it moved some heavy elements' by next to nothing, and Bi's in Bi₂Se₃ by over half.", "We haven't compared a gradient at Tl with measurement, so the known error doesn't cover it.", "The remaining notes are on the crystal's structure and ground state.", "The gap in r²SCAN+rVV10 is typically 20 to 30% too narrow, by our tests."], "structure": {"cell": {"a": 14.025, "b": 3.738, "c": 6.542, "beta": 106.33}, "sites": [["Cs", "4i", 0.1202, 0, 0.3426], ["Tl", "4i", 0.352, 0, 0.1415], ["O", "4i", 0.2477, 0, 0.7955]], "relaxed_in": "r²SCAN+rVV10", "starting_structure": "a calculated one from the Materials Project"}, "values": {"sites": {"Cs": {"Vzz_1e21_V_per_m2": 5.58, "asymmetry": 0.74, "isotope": "133Cs", "quadrupole_coupling_size_MHz": 0.463, "highest_NQR_line_MHz": 0.093}, "Tl": {"Vzz_1e21_V_per_m2": -32.8, "asymmetry": 0.32}, "O": {"Vzz_1e21_V_per_m2": -2.37, "asymmetry": 0.34, "Vzz_axis": "at 80° to its shortest bond (to Tl)", "isotope": "17O", "quadrupole_coupling_size_MHz": 1.47, "highest_NQR_line_MHz": 0.431}}}, "ground_state": {"method": "r²SCAN+rVV10", "program": "dft", "energy_above_hull_meV_per_atom": 0, "magnetic_order": "none"}, "notes_on_the_results": {"notes": ["By Löwdin's projections, O's p orbital along the axis of Vzz holds 1.67 electrons, and the two across it 1.61 each on average. These counts move charge from anions to cations, so they compare only between sites with like neighbours, and to about 0.03 electron. In our tests an imbalance of under 0.2 electron followed the gradient poorly."]}, "run_times": {"this_property": ["r²SCAN+rVV10 single point with electric field gradients (6 atoms, 240 k-points): 24 s on 4 vCPUs (Intel Xeon).", "r²SCAN+rVV10 single point (6 atoms, 240 k-points): 36 s on 4 vCPUs (Intel Xeon).", "Together these used 4.0 vCPU-minutes."]}}